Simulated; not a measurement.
{"formula": "WPd9Cu2", "space_group": "P4/mmm", "property": "plasma frequency and Fermi velocity", "method": {"name": "r²SCAN", "program": "The DFT code and BoltzTraP2 26.3.1", "known_error": "In our tests on 28 metals, its plasma frequencies missed the measured ones by 13% in the median and were mostly too high, most of all in the magnets Fe and FeSn, at 1.7 and 2.6 times the measured."}, "notes": ["BoltzTraP2 interpolated the bands from 767 irreducible k-points. The sums over the Fermi surface are at 300 K, without spin–orbit coupling. The plasma frequency is Drude's, unscreened. All electrons are taken to have one mean free path λ, which isn't calculated. Correlations that make electrons heavier are left out."], "values": {"plasma_frequency_eV": 3.49, "rms_fermi_velocity_1e5_m_per_s": 2.82, "resistivity_times_mean_free_path_1e-16_ohm_m2": 13.1, "lowest_plasma_frequency_eV": 3.24, "highest_plasma_frequency_eV": 3.61, "resistivity_times_mean_free_path_along_best_axis_1e-16_ohm_m2": 12.9, "resistivity_times_mean_free_path_along_worst_axis_1e-16_ohm_m2": 13.1}, "structure": {"cell": {"a": 3.877, "c": 11.516}, "sites": [["W", "1a", 0, 0, 0], ["Pd", "1c", 0.5, 0.5, 0], ["Pd", "2e", 0, 0.5, 0.5], ["Pd", "2h", 0.5, 0.5, 0.332], ["Pd", "4i", 0, 0.5, 0.1643], ["Cu", "2g", 0, 0, 0.3387]], "relaxed_in": "r²SCAN", "starting_structure": "a calculated one from the Alexandria database"}, "ground_state": {"method": "r²SCAN", "program": "dft", "energy_above_hull_meV_per_atom": 54, "magnetic_order": "none"}, "notes_on_the_results": {"notes": ["The plasma frequency is 3.61 eV in the ab plane and 3.24 along c, with a root mean square of 3.49. On their own k-mesh, these sums have 0.84 states per eV and atom at the Fermi level.", "The resistivity times λ is 13.1 × 10⁻¹⁶ Ω m² in the ab plane and 12.9 along c, with a harmonic mean of 13.1."]}, "run_times": {"this_property": ["r²SCAN single point with band energies (12 atoms, 256 k-points, bands at 56 k-points): 26 s on 4 vCPUs (AMD EPYC).", "r²SCAN single point with band energies, 7 runs (12 atoms, 256 k-points): from 10 s (bands at 126 k-points) to 24 s (bands at 320 k-points) on 16 vCPUs, summing to 2.1 min.", "BoltzTraP2, band interpolation and Boltzmann transport, 4 runs (12 atoms): from 3 s (10 bands, 56 irreducible k-points) to 11 s (11 bands, 767 irreducible k-points) on 4 vCPUs (AMD EPYC), summing to 22 s.", "Together these used 37 vCPU-minutes."]}}